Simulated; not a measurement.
{"formula": "Li5ReO6", "space_group": "C2/m", "property": "point defect", "of": {"defect": "interstitial H"}, "method": {"name": "HSE06 supercell at one k-point, with the atoms held where r²SCAN left them after a search in PBEsol, and corrected for its size", "program": "VASP 6.6.1, with our DFT code for the band gap and the permittivities, and pydefect 0.10.1 for the correction"}, "notes": ["Charges from +1 to −1 were calculated, in a supercell of 96 atoms whose images lie 10.0 Å apart. There, at one mean-value k-point, away from Γ, VASP relaxed twelve defect structures with PBEsol, and then, with r²SCAN, the best at each charge that the defect held. A relaxation stops, often at its first step in the second functional, once it is predicted to gain under 4 meV more in the first or 8 meV in the second, and that gain is counted. One that runs out of steps may have up to 50 meV left. The size correction (after Kumagai and Oba) uses a static permittivity of 18 to 25 by axis.", "Only its likeliest places were calculated, so a lower one may have been missed.", "The remaining notes are on the crystal's structure and ground state.", "The gap in r²SCAN is typically 20 to 30% too narrow, by our tests."], "caution": "Some of these results are doubtful; see the notes after them.", "values": {"stable_charges": null, "transition_levels": null}, "structure": {"cell": {"a": 5.029, "b": 8.676, "c": 4.997, "beta": 110.03}, "sites": [["Li", "2a", 0, 0, 0], ["Li", "4g", 0, 0.3233, 0], ["Li", "4h", 0, 0.1663, 0.5], ["Re", "2d", 0, 0.5, 0.5], ["O", "4i", 0.2717, 0, 0.7266], ["O", "8j", 0.2304, 0.3468, 0.734]], "relaxed_in": "r²SCAN", "starting_structure": "a measured one from the Crystallography Open Database"}, "ground_state": {"method": "r²SCAN", "program": "our DFT code", "energy_above_hull_meV_per_atom": 0, "magnetic_order": "none"}, "notes_on_the_results": {"notes": ["VASP then ran HSE06 on three of the defect's structures and on the perfect cell, with the atoms held. Those are the states that were stable in r²SCAN or might become so, and the hybrid hasn't tested any other charge. The valence-band top is the perfect cell's highest level, moved by r²SCAN's step from its k-point to the true top, and the gap of 3.6 eV is HSE06's by our DFT code. These values leave out spin–orbit coupling, which narrows the ground state's gap by 0.08 eV.", "Its levels in HSE06 aren't settled, since not every run finished soundly.", "Counting from the valence-band top, the study from r²SCAN's energies, in the same gap, has (+1/0) at 2.58 eV. That study's energy at a charge of 0 isn't plain r²SCAN's, whose self-interaction tends to spread a carrier. The trapped electron's energy is taken from its orbital, as calculated in the same structure without that carrier.", "These further numbers aren't settled. HSE06 has only a state at a charge of +1, and so no level."], "on_the_method": {"known_error": "This sort of defect wasn't checked systematically, but donors' levels deeper than 0.1 eV were 0.3 eV from measured ones on average, and anion vacancies' 0.5 eV."}}, "run_times": {"this_property": ["Our DFT code, r²SCAN single point (12 atoms, 100 k-points): 5 s on 4 vCPUs (AMD EPYC).", "Our DFT code, HSE06 single point with band energies (12 atoms, 100 k-points, bands at 6 k-points): 57 s on 16 vCPUs (Intel Xeon).", "Our DFT code, r²SCAN single point with band energies (12 atoms, 6×6×6 k-mesh, bands at 4 k-points): 5 s on 4 vCPUs (AMD EPYC).", "Our DFT code, r²SCAN DFPT Γ-point phonons, permittivity and Born charges with their ground state (12 atoms, 135 k-points, further k-points of its own for the field's response): 17 s on 16 vCPUs (AMD EPYC).", "pydefect, finite-size charge corrections, 21 runs: 2 to 3 s each on 4 vCPUs, summing to 48 s.", "Its runs, timed or not, include those on the perfect crystal, and the semilocal search for the defect's structures."]}}